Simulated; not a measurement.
{"formula": "HfPdAs", "space_group": "P-62m", "property": "electric field gradients and quadrupole couplings", "method": {"name": "r²SCAN", "program": "dft", "known_error": "In our tests on 74 crystals, 83 quadrupole couplings of various elements lay typically 10% from the measured ones, and within 25% four times in five, though small ones can be far off."}, "notes": ["The gradients are for atoms at rest. Vzz is the tensor's principal value of largest size. A coupling is the size of eQVzz/h, for the isotope's tabulated quadrupole moment Q (Stone, IAEA, INDC(NDS)-0833, 2021). A site's number counts its element's sites in the structure's order.", "Spin–orbit coupling is left out, which can move the gradients at and beside Hf. In our tests it moved some heavy elements' by next to nothing, and Bi's in Bi₂Se₃ by over half."], "caution": "Some of these results are doubtful; see the notes after them.", "structure": {"cell": {"a": 6.697, "c": 3.934}, "sites": [["Hf", "3f", 0.4027, 0, 0], ["Pd", "3g", 0.7342, 0, 0.5], ["As", "1a", 0, 0, 0], ["As", "2d", "1/3", "2/3", 0.5]], "relaxed_in": "r²SCAN", "starting_structure": "a calculated one from the Materials Cloud three-dimensional crystals database, as copied in the data set Massive Atomic Diversity"}, "values": {"sites": {"Hf": {"Vzz_1e21_V_per_m2": -10.6, "asymmetry": 0.01, "isotope": "177Hf", "quadrupole_coupling_size_MHz": 863, "highest_NQR_line_MHz": 185}, "Pd": {"Vzz_1e21_V_per_m2": null}, "As1": {"Vzz_1e21_V_per_m2": 9.4, "asymmetry": 0.0, "Vzz_axis": "along c", "isotope": "75As", "quadrupole_coupling_size_MHz": 70.7, "highest_NQR_line_MHz": 35.3}, "As2": {"Vzz_1e21_V_per_m2": -5.3, "asymmetry": 0.0, "Vzz_axis": "along c", "isotope": "75As", "quadrupole_coupling_size_MHz": 39.8, "highest_NQR_line_MHz": 19.9}}}, "ground_state": {"method": "r²SCAN", "program": "dft", "energy_above_hull_meV_per_atom": 111, "magnetic_order": "none"}, "notes_on_the_results": {"notes": ["In 10²¹ V/m², Vzz comes out as +1.51 (asymmetry 0.08) at Pd. That isn't given as a value, since it's what is left of large parts that cancel, on which our codes have disagreed.", "By Löwdin's projections, As1's p orbital along the axis of Vzz holds 1.23 electrons, and the two across it 1.28 each on average; As2's p orbital along the axis of Vzz holds 1.30 electrons, and the two across it 1.25 each on average. These counts move charge from anions to cations, so they compare only between sites with like neighbours, and to about 0.03 electron. In our tests an imbalance of under 0.2 electron followed the gradient poorly.", "At Hf, a coarser mesh of k-points may change the gradient by up to a quarter, or by 0.04 × 10²¹ V/m² where it is small.", "The remaining notes are on the crystal's structure and ground state.", "Another structure of this formula, one built by analogy with a form of HfNiAs, in space group Pnma, lies 14 meV per atom below the crystal."]}, "run_times": {"this_property": ["r²SCAN single point with electric field gradients (9 atoms, 3,024 k-points): 27 s on 16 vCPUs (AMD EPYC).", "r²SCAN single point with electric field gradients (9 atoms, 1,600 k-points): 52 s on 4 vCPUs (AMD EPYC).", "r²SCAN single point (9 atoms, 832 k-points): 46 s on 4 vCPUs (AMD EPYC).", "Together these used 14 vCPU-minutes."]}}